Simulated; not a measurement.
{"formula": "TlHgGaF6", "space_group": "P312", "property": "point defect", "of": {"defect": "Ga vacancy"}, "method": {"name": "r²SCAN supercell at one k-point, searched from several starting structures in PBEsol, corrected for its size, and set against HSE06's band edges", "program": "VASP 6.6.1, with our DFT code for the band edges and the permittivity, and pydefect 0.10.1 for the correction"}, "notes": ["Charges from +1 to −3 were calculated, in a supercell of 54 atoms whose images lie 9.9 Å apart. There, at one mean-value k-point, away from Γ, VASP relaxed 19 defect structures with PBEsol, and then, with r²SCAN, the best at each charge that the defect held. A relaxation stops, often at its first step in the second functional, once it is predicted to gain under 4 meV more in the first or 8 meV in the second, and that gain is counted. One that runs out of steps may have up to 50 meV left. The size correction (after Kumagai and Oba) uses a static permittivity of 8.3 to 15.1 by axis.", "The band edges are HSE06's, by our DFT code, 3.9 eV apart. Aligned by the mean electrostatic potential, HSE06's valence-band top lies 0.43 eV below r²SCAN's, and its conduction-band bottom 0.48 eV above r²SCAN's, whose gap is 2.99 eV with the supercell's settings. These values leave out spin–orbit coupling, which narrows the ground state's gap by 0.03 eV. Unless it is said below, a deep level stays put while those edges move, so its depth changes by that edge's shift.", "Each charge's spin was chosen at a k-point that splits degenerate levels, and in PBEsol unless another came close there, so a higher one may be the true one. Only the nearest neighbours are listed, so longer bonds may be left out.", "The remaining notes are on the crystal's structure and ground state.", "Without spin–orbit coupling, the gap in r²SCAN of a halide of Tl or Pb is typically about 10% too narrow."], "caution": "Some of these results are doubtful; see the notes after them.", "values": {"stable_charges": null, "transition_levels": null, "formation_energy_with_fermi_level_at_valence_band_top_eV": null, "formation_energy_with_fermi_level_in_mid_gap_eV": null}, "structure": {"cell": {"a": 5.726, "c": 5.65}, "sites": [["Tl", "1a", 0, 0, 0], ["Hg", "1d", "1/3", "2/3", 0.5], ["Ga", "1f", "2/3", "1/3", 0.5], ["F", "6l", 0.4016, 0.0525, 0.6914]], "relaxed_in": "r²SCAN", "starting_structure": "a calculated one from the Alexandria database"}, "ground_state": {"method": "r²SCAN", "program": "our DFT code", "energy_above_hull_meV_per_atom": 36, "magnetic_order": "none"}, "notes_on_the_results": {"notes": ["The defect's levels aren't settled, since at a charge of +1, 0, −1 and −2 the whole cell rearranged. Started from the same rearrangement, the perfect supercell gains nothing that matters in PBEsol, so the rearrangement is the defect's own, and reaches too far for this cell.", "The study goes on without counting those runs of the defect, so none of the numbers below is settled. That leaves no calculated state at a charge of +1 and 0, though one there may be stable. It may lie far lower, so any formation energy below may be far too high, and any charge beyond those that were calculated is a guess. As the Fermi level rises through the gap, the defect's charge goes from 0 to −1, then −2, then −3. (0/−1) isn't settled: at a charge of 0, a state that holds its hole may be missing. (−1/−2) lies 0.49 eV above the valence-band top and 3.40 eV below the conduction-band bottom. (−2/−3) lies 2.34 eV above the valence-band top and 1.55 eV below the conduction-band bottom. It isn't known whether the defect can turn positive.", "At a charge of −3, one F atom nearby moves 1.1 Å away from the site, and then has 1 Hg at 2.13 Å and 1 Tl at 2.49 Å, while 5 other F atoms move 0.9 to 1.1 Å away from the site. At a charge of −2, with one unpaired electron and 46% of the atoms' spin on one Tl, one F atom nearby moves 1.4 Å away from the site, and then has 1 Hg at 2.07 Å and 1 Tl at 2.60 Å, while 4 other F atoms move 1.0 to 1.4 Å. At a charge of −1, with two unpaired electrons, its 6 nearest F (at first 1.90 Å away) move about 0.7 Å outwards.", "Formation energy, not settled: 2.23 eV with the Fermi level in mid-gap (5.45 eV or less at the valence-band top and −3.21 eV at the conduction-band bottom), under the conditions of growth that favour the defect most, with a chemical potential, counted from the element at 0 K, of −5.85 eV for Ga, in equilibrium with solid TlGaF₄ (structure by analogy), solid GaF₃ from the Materials Project and solid Tl₂F₅ (structure by analogy). Under the conditions that favour it least, it costs 0.62 eV more. Where the energy is below zero, the defect would form until it had moved the Fermi level. These energies put the crystal 36 meV per atom above its competing phases of other formulas, so it is taken as level with them, which narrows the chemical potentials' range or fixes them.", "At a charge of −3 the defect can capture a hole from the valence-band top, which frees 2.34 eV. Its luminescence isn't settled, since its levels aren't, so these numbers are only for information. The atoms then rearrange, by 23.1 amu^½ Å in mass-weighted distance, and give 1.27 eV to phonons, so the emission peaks at 1.07 eV. Of that relaxation, 0.47 eV is the correction for the cell's size, mostly for the ions' polarisation beyond it. The motion and its forces are only those within the cell. An atom moves by 1.5 Å or more, so that distance is too long if a like site lies nearer. By the forces that set off that motion, the phonons' mean energy is 8 meV, and so the Huang–Rhys factor is 163. That makes the band 0.23 eV wide at half its height in the cold, and 0.61 eV at 300 K. The two states' parabolas cross 0.23 eV up, which is the classical barrier to capture without light. Any error in HSE06's gap passes into these energies.", "At a charge of +1, −1 and −2 at least one starting structure didn't settle, or rearranged the whole cell, and is left out. At a charge of −1 or above, the vacancy's holes can bond the anions around it in many ways. So further starting structures brought those anions together, or moved one towards the empty site. The most promising new structures, if any, were also relaxed in r²SCAN, and count where it finds them clearly lower. A still lower one isn't ruled out. Not every starting structure settled in the search for a distortion that traps a hole at a charge of −3, so a lower state at a charge of −2 may have been missed.", "These further numbers aren't settled. States at a charge of +1, 0, −1 and −2 aren't counted, since the whole cell rearranged. If they are counted, then by r²SCAN's own states, at +1, 0, −1, −2 and −3, the metastable (0/−1) lies 1.09 eV above the valence-band top, (+1/−1) lies 1.48 eV above the valence-band top, (−1/−2) lies 1.80 eV below the conduction-band bottom, (−2/−3) lies 0.96 eV below the conduction-band bottom and the uncounted state at a charge of 0 misses being stable by 0.39 eV. The formation energy in mid-gap is then 1.49 eV, under the conditions of growth that favour the defect most. At a charge of −2 the search for a trapped hole found one that is bound by 3.37 eV, but without the hole that structure relaxes in PBEsol to 0.57 eV below the counted one at −3. The distortion that traps the hole costs 0.03 eV, so that its light would peak at 0.49 eV."], "on_the_method": {"known_error": "This sort of defect wasn't checked systematically, but donors' levels deeper than 0.1 eV were 0.4 eV from measured ones on average, and anion vacancies' 0.6 eV; formation energies were 0.5 eV off for Schottky and Frenkel pairs, nearly all in halides, and a like calculation of neutral oxygen vacancies was 0.8 eV off."}}, "run_times": {"this_property": ["Our DFT code, r²SCAN single point (9 atoms, 7×7×7 k-mesh): 8 s on 4 vCPUs (AMD EPYC).", "Our DFT code, HSE06 single point with band energies (9 atoms, 4×4×4 k-mesh, bands at 1 k-point): 15 s on 16 vCPUs (AMD EPYC).", "Our DFT code, r²SCAN single point with band energies (9 atoms, 5×5×5 k-mesh, bands at 4 k-points): 5 s on 4 vCPUs (AMD EPYC).", "Our DFT code, r²SCAN DFPT Γ-point phonons, permittivity and Born charges with their ground state (9 atoms, 4×4×4 k-mesh, further k-points of its own for the field's response): 11 s on 16 vCPUs (AMD EPYC).", "pydefect, finite-size charge corrections, 37 runs: 2 to 5 s each on 4 vCPUs, summing to 98 s.", "Its runs, timed or not, include those on the perfect crystal, and any on an element, but not those behind its hull of competing phases."]}}